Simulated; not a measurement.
{"formula": "KAgSbSe3", "space_group": "P2_1/m", "property": "plasma frequency and Fermi velocity", "method": {"name": "r²SCAN+rVV10", "program": "The DFT code and BoltzTraP2 26.3.1", "known_error": "In our tests on 28 metals, its plasma frequencies missed the measured ones by 13% in the median and were mostly too high, most of all in the magnets Fe and FeSn, at 1.7 and 2.6 times the measured."}, "notes": ["BoltzTraP2 interpolated the bands from 462 irreducible k-points. The sums over the Fermi surface are at 300 K, without spin–orbit coupling. The plasma frequency is Drude's, unscreened. All electrons are taken to have one mean free path λ, which isn't calculated. Correlations that make electrons heavier are left out."], "values": {"plasma_frequency_eV": 1.62, "rms_fermi_velocity_1e5_m_per_s": 2.24, "resistivity_times_mean_free_path_1e-16_ohm_m2": 44.1, "lowest_plasma_frequency_eV": 0.93, "highest_plasma_frequency_eV": 2.18, "resistivity_times_mean_free_path_along_best_axis_1e-16_ohm_m2": 24.3, "resistivity_times_mean_free_path_along_worst_axis_1e-16_ohm_m2": 133}, "structure": {"cell": {"a": 8.807, "b": 4.068, "c": 9.488, "beta": 106.02}, "sites": [["K", "2e", 0.2084, 0.25, 0.2612], ["Ag", "2e", 0.0685, 0.25, 0.595], ["Sb", "2e", 0.674, 0.25, 0.1371], ["Se", "2e", 0.1142, 0.25, 0.8884], ["Se", "2e", 0.543, 0.25, 0.8379], ["Se", "2e", 0.755, 0.25, 0.4498]], "relaxed_in": "r²SCAN+rVV10", "starting_structure": "a calculated one from the Alexandria database"}, "ground_state": {"method": "r²SCAN+rVV10", "program": "dft", "energy_above_hull_meV_per_atom": 65, "magnetic_order": "none"}, "notes_on_the_results": {"notes": ["The plasma frequency is 2.18 eV along b, 1.51 along [101] and 0.93 at 5° from [10−1], with a root mean square of 1.62. On their own k-mesh, these sums have 0.55 states per eV and atom at the Fermi level.", "The resistivity times λ is 24.3 × 10⁻¹⁶ Ω m² along b, 51.3 along [101] and 133 at 5° from [10−1], with a harmonic mean of 44.1."]}, "run_times": {"this_property": ["r²SCAN+rVV10 single point with band energies, 5 runs (12 atoms, 144 k-points): from 18 s (bands at 72 k-points) to 57 s (bands at 320 k-points) on 16 vCPUs (Intel Xeon), summing to 3.0 min.", "BoltzTraP2, band interpolation and Boltzmann transport, 3 runs (12 atoms, 4 bands): from 2 s (180 irreducible k-points) to 3 s (72 irreducible k-points) on 4 vCPUs (AMD EPYC), summing to 7 s.", "Together these used 48 vCPU-minutes."]}}